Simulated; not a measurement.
{"formula": "In3Sn", "space_group": "P4/mmm", "property": "Mössbauer parameters", "of": {"nucleus": "119Sn"}, "method": {"name": "r²SCAN", "program": "dft", "known_error": "In our tests its isomer shifts missed 27 measured ones by 0.12 mm/s on average, and its splittings were typically a quarter off, and too large for tin(II)."}, "notes": ["The parameters are for atoms at rest. Velocities are for the γ ray of 23.87 keV. The splitting has the sign of eQVzz, for the excited level's tabulated quadrupole moment Q of −132 mb (Stone, IAEA, INDC(NDS)-0833, 2021).", "The isomer shift is against CaSnO₃ or SnO₂, from the density at the nucleus by a straight line that is fitted to the measured shifts of 27 sites. How well it ranks similar crystals hasn't been tested.", "Spin–orbit coupling is left out, which can move the gradients at and beside In and Sn. In our tests it moved some heavy elements' by next to nothing, and Bi's in Bi₂Se₃ by over half.", "The remaining notes are on the crystal's structure and ground state.", "r²SCAN puts grey tin, the reference for Sn, about 0.1 eV per atom too far below white tin, the metal (against the real difference in Mehl et al., arXiv:2010.07168). So a metal's formation energy can be about 0.1 eV too high for each Sn atom, as our fit to measured intermetallics also finds, with a wide scatter. That changes its energy above the hull only where elemental Sn is a competing phase."], "structure": {"cell": {"a": 4.88, "c": 4.458}, "sites": [["In", "1a", 0, 0, 0], ["In", "2e", 0, 0.5, 0.5], ["Sn", "1c", 0.5, 0.5, 0]], "relaxed_in": "r²SCAN", "starting_structure": "a calculated one from the Alexandria database"}, "values": {"sites": {"Sn": {"isomer_shift_mm_per_s": 2.84, "quadrupole_splitting_mm_per_s": 0.2, "Vzz_1e21_V_per_m2": -2.38, "asymmetry": 0, "Vzz_axis": "along c"}}}, "ground_state": {"method": "r²SCAN", "program": "dft", "energy_above_hull_meV_per_atom": 59, "magnetic_order": "none"}, "notes_on_the_results": {"notes": ["At Sn, a coarser mesh of k-points changes the quadrupole splitting by 0.03 mm/s.", "By Löwdin's projections, Sn's valence shell holds 1.57 s and 2.27 p electrons, of which the p orbital along the axis of Vzz holds 0.78 electrons, and the two across it 0.75 each on average. These counts move charge from anions to cations, so they compare only between sites with like neighbours, and to about 0.03 electron. In our tests an imbalance of under 0.2 electron followed the gradient poorly. In a few test crystals an s electron was worth about +3.6 mm/s of shift, and a p electron −0.4.", "The remaining notes are on the crystal's structure and ground state.", "The crystal's relaxation began in space group Pmmm with 4 atoms in the primitive cell, and ended within 0.03 Å of the higher symmetry of space group P4/mmm."]}, "run_times": {"this_property": ["r²SCAN single point with electric field gradients (4 atoms, 9,216 k-points): 12 s on 16 vCPUs (AMD EPYC).", "r²SCAN single point with electric field gradients (4 atoms, 3,718 k-points): 20 s on 4 vCPUs (AMD EPYC).", "r²SCAN single point (4 atoms, 1,960 k-points): 18 s on 4 vCPUs (AMD EPYC).", "Together these used 5.7 vCPU-minutes."]}}